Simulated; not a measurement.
{"formula": "KCuC2", "space_group": "P4_2/mmc", "property": "orbital make-up of the electronic states", "method": {"name": "r²SCAN, with Löwdin's projections of the states", "program": "our DFT code", "known_error": "In our tests on 61 crystals, our DFT code and VASP agreed within 0.05 eV on a centre and 1 point on a share nine times in ten, but another choice of orbitals often changes a share by 10 to 60% of itself, and typically moves a centre by 0.1 eV, or by 0.3 for an early metal's d and 0.7 for a metal's p."}, "notes": ["Our DFT code projects the states on free atoms' orbitals, made orthogonal by Löwdin's method, and our own script averages over energy, so counts and shares are approximate.", "A shell's centre is the mean energy of the middle 80% of its filled states, over all its element's atoms, and its marks are the means around their 10% and 90% points. Its count includes its share of the bonds, so a formally empty shell has one too.", "Energies are from the valence-band top, and states are counted down to −12 eV, or −17 for K 3p and C 2p. A shell may have gaps between its marks, so its centre is a mean and needn't be a level. Weight in a distant band can pull a mark far out, and the centre too.", "The shares of the highest filled and the lowest empty state are means over any states that are degenerate with them. Those within 0.3 eV can differ, since a flatter band nearby can outweigh that state.", "The remaining notes are on the crystal's structure and ground state.", "In an intermetallic compound, boride, carbide or silicide of a transition metal, the gap in r²SCAN can be too wide as well as too narrow."], "caution": "Some of these results are doubtful; see the notes after them.", "values": {"filled_shells": {"K 3p": {"electrons_per_atom": 6.0, "centre_eV": -13.19, "lower_mark_eV": -13.6, "upper_mark_eV": -12.9}, "Cu 3d": {"electrons_per_atom": 9.6, "centre_eV": -1.26, "lower_mark_eV": -3.1, "upper_mark_eV": -0.4}, "C 2p": {"electrons_per_atom": 3.3, "centre_eV": -2.85, "lower_mark_eV": -8.3, "upper_mark_eV": -0.5}}, "shares_within_0.3_eV_of_the_valence_band_top_percent": {"Cu 3d": 57, "C 2p": 39, "the rest": 4}, "shares_within_0.3_eV_of_the_conduction_band_bottom_percent": {"C 2p": 55, "Cu 3d": 1, "the rest": 44}, "shares_of_the_highest_filled_state_percent": {"Cu 3d": 55, "C 2p": 44, "the rest": 1}, "shares_of_the_lowest_empty_state_percent": {"C 2p": 62, "the rest": 38}}, "structure": {"cell": {"a": 4.879, "c": 7.565}, "sites": [["K", "2e", 0, 0, 0.25], ["Cu", "2b", 0.5, 0.5, 0], ["C", "4k", 0.1276, 0.5, 0.5]], "relaxed_in": "r²SCAN", "starting_structure": "a measured one from the Crystallography Open Database"}, "ground_state": {"method": "r²SCAN", "program": "our DFT code", "energy_above_hull_meV_per_atom": 261, "magnetic_order": "none"}, "notes_on_the_results": {"notes": ["The highest energy at which K 3p holds most of the states is −12.82 eV, and the next band begins 5.70 eV above that.", "The rest of the states lies in shells that aren't named, such as most elements' outer s, or in no orbital, as between the atoms. At the conduction-band bottom it is so large that the named shells are a poor description. Most metals' empty p shells aren't projected on, so their neighbours' counts and shares take in part of that weight."]}, "run_times": {"this_property": ["Our DFT code, r²SCAN single point with density of states (8 atoms, 100 k-points, 1,152-point k-mesh for the density of states): 9 s on 16 vCPUs (AMD EPYC)."]}}